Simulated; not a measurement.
{"formula": "YHfNi2P2", "space_group": "P6_3/mmc", "property": "plasma frequency and Fermi velocity", "method": {"name": "r²SCAN", "program": "The DFT code and BoltzTraP2 26.3.1", "known_error": "In our tests on 28 metals, its plasma frequencies missed the measured ones by 13% in the median and were mostly too high, most of all in the magnets Fe and FeSn, at 1.7 and 2.6 times the measured."}, "notes": ["BoltzTraP2 interpolated the bands from 99 irreducible k-points. The sums over the Fermi surface are at 300 K, without spin–orbit coupling. The plasma frequency is Drude's, unscreened. All electrons are taken to have one mean free path λ, which isn't calculated. Correlations that make electrons heavier are left out."], "values": {"plasma_frequency_eV": 3.88, "rms_fermi_velocity_1e5_m_per_s": 4.83, "resistivity_times_mean_free_path_1e-16_ohm_m2": 16.7, "lowest_plasma_frequency_eV": 3.25, "highest_plasma_frequency_eV": 4.17, "resistivity_times_mean_free_path_along_best_axis_1e-16_ohm_m2": 15.2, "resistivity_times_mean_free_path_along_worst_axis_1e-16_ohm_m2": 21.0}, "structure": {"cell": {"a": 3.777, "c": 15.14}, "sites": [["Y", "2b", 0, 0, 0.25], ["Hf", "2a", 0, 0, 0], ["Ni", "4f", "1/3", "2/3", 0.1131], ["P", "4f", "1/3", "2/3", 0.6187]], "relaxed_in": "r²SCAN", "starting_structure": "a calculated one, made by putting other elements into a structure from the Materials Project or the Crystallography Open Database and relaxing it with the learned potential PET-OMat"}, "ground_state": {"method": "r²SCAN", "program": "dft", "energy_above_hull_meV_per_atom": 5, "magnetic_order": "none"}, "notes_on_the_results": {"notes": ["The plasma frequency is 4.17 eV in the ab plane and 3.25 along c, with a root mean square of 3.88. On their own k-mesh, these sums have 0.39 states per eV and atom at the Fermi level.", "The resistivity times λ is 15.2 × 10⁻¹⁶ Ω m² in the ab plane and 21.0 along c, with a harmonic mean of 16.7."]}, "run_times": {"this_property": ["r²SCAN single point with band energies (12 atoms, 363 k-points, bands at 38 k-points): 15 s on 4 vCPUs (AMD EPYC).", "r²SCAN single point with band energies, 2 runs (12 atoms, 363 k-points): 9 s (bands at 99 k-points) and 28 s (bands at 320 k-points) on 16 vCPUs (AMD EPYC).", "BoltzTraP2, band interpolation and Boltzmann transport, 2 runs (12 atoms, 12 bands): 6 s (38 irreducible k-points) and 6 s (99 irreducible k-points) on 4 vCPUs (AMD EPYC).", "Together these used 12 vCPU-minutes."]}}